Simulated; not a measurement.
{"formula": "Bi3Te2S", "space_group": "P-3m1", "property": "Seebeck coefficient against doping and temperature", "of": {"carriers": "electrons"}, "method": {"name": "Boltzmann equation at a constant relaxation time, on HSE06's bands with spin–orbit coupling, as our own script fitted them to its levels and r²SCAN's", "program": "The DFT code and BoltzTraP2 26.3.1", "known_error": "In our tests on five undoped semimetals at 300 K, it had the wrong sign in two, and missed the measured coefficients by 8 to 79 μV/K, while it gave another, Fe₂VAl, a false gap of about 1 eV. In later tests with the DFT code on ScAs and WSi₂, whose bands overlap by over 1 eV, it had the right signs, and missed their small coefficients by up to 7 μV/K. In our tests on 16 doped crystals with gaps under 1 eV in r²SCAN, it missed 66 measured coefficients by 20 μV/K in the median, and nine in ten by under 70. Our checks add no k-points between the lines that a note describes, so a value can occasionally be off by several times what they show, above all where many bands cross near an edge, as in a supercell."}, "notes": ["The undoped values hang on the gap, and the coefficient above all on the assumption that electrons and holes have the same relaxation time.", "Each mass is that of one parabolic band with as many electrons and the same conductivity or Seebeck coefficient. Those are of the electrons alone, and count the undoped crystal's own among them.", "The values without an axis are for grains of all orientations side by side.", "While one sign of carrier conducts, the coefficient depends on how the relaxation time changes with energy, and not on its length. The second set of values has scattering in proportion to the density of states, which in doped crystals missed measurements by more, nearly always falling short, and sometimes had the wrong sign.", "Doping only moves the Fermi level in the static crystal's bands, which is crude at 10²¹ per cm³. Phonon drag and polarons are left out, and whether the crystal can be so doped or so heated isn't calculated.", "The remaining notes are on the crystal's structure and ground state.", "The ground state's two gaps alone don't show whether spin–orbit coupling has inverted the bands."], "caution": "Some of these results are doubtful; see the notes after them.", "values": {"net_doping_per_cm3": [1e+18, 1e+19, 1e+20, 1e+21], "seebeck_coefficient_microvolt_per_K": {"300 K": [66, 36, -133, -24], "600 K": [22, 16, -46, -52], "900 K": [0, -3, -31, -72]}, "seebeck_coefficient_with_scattering_by_density_of_states_microvolt_per_K": {"300 K": [75, 74, null, -11], "600 K": [38, 36, -1, -27], "900 K": [29, 27, 9, -35]}, "seebeck_coefficient_by_axis_microvolt_per_K": {"a": {"300 K": [70, 40, -132, -24], "600 K": [28, 22, -40, -52], "900 K": [7, 4, -24, -72]}, "c": {"300 K": [-32, -60, -154, -27], "600 K": [-140, -144, -165, null], "900 K": [-163, -164, null, null]}}, "conductivity_over_relaxation_time_1e18_per_ohm_m_s": {"300 K": [2.8, 2.6, 4.1, 27], "600 K": [7.2, 7.1, 7.3, 26], "900 K": [11, 11, 11, 25]}, "conductivity_over_relaxation_time_by_axis_1e18_per_ohm_m_s": {"a": {"300 K": [4.0, 3.8, 5.8, 37], "600 K": [10, 10, 10, 36], "900 K": [16, 16, 16, 35]}, "c": {"300 K": [0.34, 0.35, 0.69, 8.5], "600 K": [0.8, 0.82, 1.1, 7.3], "900 K": [1.3, 1.3, 1.6, null]}}, "undoped_seebeck_coefficient_microvolt_per_K": {"300 K": 69, "600 K": 23, "900 K": 1}, "undoped_seebeck_coefficient_with_scattering_by_density_of_states_microvolt_per_K": {"300 K": 74, "600 K": 39, "900 K": 29}, "undoped_seebeck_coefficient_by_axis_microvolt_per_K": {"a": {"300 K": 73, "600 K": 29, "900 K": 7}, "c": {"300 K": -29, "600 K": -140, "900 K": -163}}, "undoped_conductivity_over_relaxation_time_1e18_per_ohm_m_s": {"300 K": 2.8, "600 K": 7.2, "900 K": 11}, "undoped_conductivity_over_relaxation_time_by_axis_1e18_per_ohm_m_s": {"a": {"300 K": 4.0, "600 K": 10, "900 K": 16}, "c": {"300 K": 0.35, "600 K": 0.8, "900 K": 1.3}}, "undoped_carriers_of_each_sign_per_cm3": {"300 K": 2.1e+19, "600 K": 8.2e+19, "900 K": 1.5e+20}, "fermi_level_above_the_conduction_band_bottom_eV": {"300 K": [-0.05, -0.04, 0.0, 0.21], "600 K": [-0.05, -0.05, -0.02, 0.21], "900 K": [-0.06, -0.05, -0.03, 0.19]}, "conductivity_mass_in_electron_masses": {"300 K": [0.78, 0.78, 0.8, 1.0], "600 K": [0.85, 0.86, 0.86, 1.1], "900 K": [0.94, 0.94, 0.95, 1.1]}, "seebeck_mass_in_electron_masses": {"300 K": [2.1, 2.0, 1.9, 0.8], "600 K": [1.4, 1.4, 1.4, 0.89], "900 K": [1.2, 1.2, 1.2, 0.92]}, "highest_power_factor_over_relaxation_time_1e10_W_per_m_K2_s": {"300 K": 9.3, "600 K": 11, "900 K": 14}, "doping_at_that_power_factor_per_cm3": {"300 K": 2e+20, "600 K": 4e+20, "900 K": 7e+20}, "seebeck_coefficient_at_that_power_factor_microvolt_per_K": {"300 K": -122, "600 K": -89, "900 K": -83}, "gap_of_these_bands_eV": 0.04}, "structure": {"cell": {"a": 4.317, "c": 24.045}, "sites": [["Bi", "2c", 0, 0, 0.1038], ["Bi", "2d", "1/3", "2/3", 0.2764], ["Bi", "2d", "1/3", "2/3", 0.5354], ["Te", "2c", 0, 0, 0.3502], ["Te", "2d", "1/3", "2/3", 0.8092], ["S", "2d", "1/3", "2/3", 0.0529]], "relaxed_in": "r²SCAN+rVV10", "starting_structure": "a calculated one from the Materials Project"}, "ground_state": {"method": "r²SCAN+rVV10", "program": "dft", "energy_above_hull_meV_per_atom": 53, "magnetic_order": "none"}, "notes_on_the_results": {"notes": ["The bands are r²SCAN's, corrected by a fit to HSE06's own levels at 34 k-points. Near the edges the fit misses a point that is left out of it by about 5 meV, on average.", "The bands have a gap of 0.04 eV, against a gap of 0.06 eV in r²SCAN with spin–orbit coupling. A narrow gap or an overlap can change much with the method, and these results with it. HSE06 was made self-consistent on a thin k-mesh, which can widen a narrow gap by about 0.05 eV.", "The sums count the calculated bands' states within 1.2 eV of the band edges, with BoltzTraP2's limit on the Fermi function's argument (fd._FD_XMAX) set to 60. For the second set, our script finds the mean squared velocity at each energy in bins of 0.005 meV, on up to eight randomly shifted k-meshes.", "BoltzTraP2 interpolated the bands from 1,033 k-points that symmetry leaves distinct, and misses further points near the edges by about 1 meV. The crystal's lattice planes lie up to 24.0 Å apart, so each k-point near a band edge was put on a line of 16 across the zone, at right angles to those planes. As a check, the sums were repeated with lines of half as many, and with a Fourier series that is smoother from one line to the next, and on a coarser mesh of the interpolated bands, each time with other random shifts. That changes the given tables of Seebeck coefficients and conductivities by 5% or less, with a coefficient's size taken as at least 86 μV/K and at most 500. Any that it changes by over 5%, or doesn't give, is null, as is an axis's coefficient wherever its conductivity is. So is any mass or power factor that rests on one, or itself changes by over 10%, or whose best doping isn't settled.", "If the real crystal has a gap, even HSE06 may leave it too narrow or closed, since the structure was relaxed without one, which can move the bonds that set it.", "The undoped crystal's own electrons and holes change the coefficient by 10 μV/K or more up to 10²⁰ per cm³ at 300 K, up to 10²⁰ at 600 K and up to 10²⁰ at 900 K, and the second set's often at heavier doping and lower temperature too. Those values, of which some even have their sign reversed, hang on the gap, and on giving electrons and holes the same relaxation time.", "The highest power factor is sought among the dopings of 10¹⁷ to 10²¹ per cm³ that give the coefficient the carriers' own sign, and leave the Fermi level within 0.5 eV of the gap. At 600 and 900 K its coefficient is under 100 μV/K in size, so the carriers' own conduction of heat would leave a poor thermoelectric.", "The remaining notes are on the crystal's structure and ground state.", "Another structure of this formula, one built by analogy with a form of Bi₃Te₂Se, in space group P-3m1 too but with its atoms arranged differently, lies 48 meV per atom below the crystal.", "The ground state's bands, in r²SCAN+rVV10, touch or overlap only slightly, and that functional can close a real gap."]}, "run_times": {"this_property": ["r²SCAN single point, 2 runs (12 atoms): 6 s (27 k-points) and 12 s (144 k-points) on 4 vCPUs (AMD EPYC).", "r²SCAN single point with band energies, 2 runs (12 atoms, 98 k-points): 13 s (bands at 71 k-points) and 14 s (bands at 232 k-points) on 16 vCPUs (AMD EPYC).", "r²SCAN single point with band energies, 2 runs (12 atoms, 98 k-points): 14 s (bands at 14 k-points) and 16 s (bands at 15 k-points) on 4 vCPUs (AMD EPYC).", "r²SCAN+SOC single point with band energies, 16 runs (12 atoms, 98 k-points): from 15 s (bands at 4 k-points) to 3.4 min (bands at 87 k-points) on 16 vCPUs, summing to 22 min.", "Gaussian-process model of a hybrid's correction to the bands, 3 runs: 1 s each on 4 vCPUs (AMD EPYC), summing to 3 s.", "HSE06+SOC single point with band energies, 4 runs (12 atoms, 16 k-points, light settings): from 87 s (bands at 6 k-points) to 2.4 min (bands at 9 k-points) on 32 vCPUs (AMD EPYC), summing to 7.6 min.", "BoltzTraP2, band interpolation and Boltzmann transport, 4 runs (12 atoms, 10 bands): from 24 s (521 irreducible k-points) to 69 s (1,033 irreducible k-points) on 4 vCPUs (AMD EPYC), summing to 3.4 min.", "Together these used 10 vCPU-hours."]}}